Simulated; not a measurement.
{"formula": "ZrPt", "space_group": "Cmcm", "property": "relaxed structure and ground state", "method": {"name": "HSEsol", "program": "dft", "in_general": "The crystal is relaxed with density functional theory in a plane-wave PAW code, using HSEsol, a hybrid of PBEsol with a quarter of exact exchange at short range, with spin. DFT starts from a learned potential's guess (PET-MAD or PET-OMat) where that lies near the starting structure, and from the starting structure too where the guess goes far. A few collinear magnetic orders are tried wherever a moment survives, and the relaxation keeps the starting symmetry unless such an order lowers it. All this is at 0 K, for perfectly ordered crystals, without zero-point energy, spin–orbit coupling, a Hubbard U or long-range dispersion forces. Here r²SCAN relaxes each crystal first and searches its magnetic orders. HSEsol then relaxes it again on a coarser k-mesh, and its energy is corrected to the usual mesh by the change that r²SCAN shows between the two. In HSE06, where we tested it, that leaves an error of about 2 meV per atom in an insulator, and up to 20 in a metal. Where both functionals give a crystal no moments and a gap of over 0.15 eV, and r²SCAN shows that the coarser mesh displaces its structure, that is corrected in the same way.", "caveats": ["HSEsol keeps HSE06's screening length, which HSE06's authors chose partly by its agreement with 13 solids' measured band gaps."]}, "notes": ["HSEsol began from r²SCAN's result, and ran on a coarser k-mesh. Its energy is corrected to the usual mesh by the change that r²SCAN shows between the two, which in a metal leaves it uncertain by 5 to 20 meV per atom."], "values": {"volume_Å3_per_atom": 18.55, "density_g_per_cm3": 12.81, "formation_energy_eV_per_atom": -1.248, "band_gap_eV": 0.0, "magnetic_order": "none"}, "structure": {"cell": {"a": 3.359, "b": 10.337, "c": 4.275}, "sites": [["Zr", "4c", 0, 0.1415, 0.25], ["Pt", "4c", 0, 0.4093, 0.25]], "relaxed_in": "HSEsol", "starting_structure": "a calculated one from the Materials Project", "before_relaxation": {"space_group": "Cmcm", "cell": {"a": 3.433, "b": 10.407, "c": 4.282}, "sites": [["Zr", "4c", 0, 0.1413, 0.25], ["Pt", "4c", 0, 0.4077, 0.25]]}}, "notes_on_the_results": {"notes": ["Relaxed ZrPt: space group Cmcm, 4 atoms in the primitive cell, 18.55 Å³ per atom, 12.81 g/cm³", "Neighbours: Zr has 7 Pt (5 at 2.77 and 2 at 2.93 Å) and 8 Zr (2 at 3.36, 4 at 3.52 and 2 at 3.62 Å). Pt has 7 Zr (5 at 2.77 and 2 at 2.93 Å) and 2 Pt at 2.84 Å.", "Formation energy: −1.248 eV per atom, from ω-Zr (space group P6/mmm; HSEsol puts this form 12 meV per atom lower than hcp Zr) and fcc Pt (space group Fm-3m, ferromagnetic in the lowest state that our search found in HSEsol, unlike the real metal).", "Magnetism: no moments. No lower state with moments came from a search in r²SCAN, or from a start with high spins in HSEsol.", "r²SCAN had relaxed the crystal to 19.14 Å³ per atom.", "Band gap (HSEsol): none, so it is a metal."]}, "run_times": {"this_calculation": ["r²SCAN single point, 6 runs (4 atoms): from 4 s (420 k-points, light settings) to 11 s (3,000 k-points) on 4 vCPUs (AMD EPYC), summing to 36 s.", "r²SCAN relaxation (4 atoms, 480 k-points, 5 steps): 11 s on 4 vCPUs (AMD EPYC).", "r²SCAN relaxation (4 atoms, 3,000 k-points, 8 steps): 20 s on 16 vCPUs (AMD EPYC).", "HSEsol single point, 3 runs (4 atoms, 315 k-points): from 70 s to 2.6 min (spin-polarised) on 16 vCPUs, summing to 5.3 min.", "HSEsol relaxation (4 atoms, 315 k-points, 6 steps): 3.1 min on 16 vCPUs (AMD EPYC).", "Together these used 2.4 vCPU-hours."]}}